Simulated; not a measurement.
{"material": "amorphous In₄₆Ga₂₄Zn₂₀Sn₁₀ oxide", "nominal_atomic_percent": {"Ga": 9.8, "In": 18.78, "O": 59.18, "Sn": 4.08, "Zn": 8.16}, "how_its_cells_were_made": "The learned potential PET-MAD-S 1.6 cooled 6 melts of about 98 atoms (starting temperature 3200 to 3700 K) at 72 to 220 K/ps, with its pressure corrected to DFT's, to 45% of their starting temperature, and then to 300 K in a few ps. VASP, in r²SCAN+rVV10 without spin, then relaxed each glass's atoms and volume at 0 K. Springs kept the hot anions from pairing. So fast a quench leaves more disorder than a real glass has, and the composition may really crystallise or unmix.", "cell": "Number 3 of 6. One cell's values scatter about the glass's.", "atoms_in_the_cell": {"Ga": 10, "In": 18, "O": 58, "Sn": 4, "Zn": 8}, "structure": {"method": "A learned potential's quench, last relaxed in r²SCAN+rVV10 by our DFT code.", "cubic_cell_side_angstrom": 10.699, "positions_angstrom": {"Ga": [[1.49, 5.57, 9.24], [1.55, 2.11, 2.48], [2.9, 3.06, 8.02], [3.97, 7.45, 9.89], [6.42, 0.78, 6.87], [8.59, 1.85, 0.05], [3.35, 5.99, 6.94], [9.32, 9.61, 0.83], [6.3, 3.52, 5.41], [5.54, 7.36, 4.08]], "In": [[6.5, 4.43, 2.18], [2.32, 10.68, 6.64], [6.65, 5.87, 8.0], [7.33, 10.1, 3.63], [2.59, 8.07, 4.37], [6.43, 7.74, 0.89], [4.86, 8.61, 6.91], [0.84, 1.23, 10.08], [0.88, 8.72, 8.89], [9.67, 3.91, 8.12], [3.8, 0.17, 9.38], [0.55, 2.77, 5.55], [9.09, 2.63, 3.03], [3.4, 9.89, 1.77], [0.06, 10.05, 3.98], [8.17, 8.42, 6.46], [9.4, 4.96, 0.65], [1.04, 7.53, 1.27]], "O": [[9.87, 0.64, 0.64], [10.24, 6.35, 2.2], [2.24, 1.32, 8.41], [5.04, 2.86, 4.21], [2.13, 5.83, 1.92], [10.45, 5.39, 9.65], [8.95, 10.1, 5.27], [1.55, 8.98, 2.67], [10.48, 8.48, 10.67], [4.72, 9.05, 10.55], [0.06, 1.39, 3.38], [9.09, 7.13, 4.91], [1.4, 6.2, 4.72], [3.28, 1.7, 5.87], [7.7, 6.04, 1.38], [4.43, 2.28, 9.21], [4.01, 7.06, 5.59], [0.02, 3.66, 1.87], [7.55, 3.81, 3.97], [9.3, 9.23, 2.65], [2.74, 0.77, 3.1], [2.1, 2.26, 0.75], [6.62, 5.26, 6.02], [8.17, 3.32, 1.15], [6.39, 2.57, 7.01], [2.12, 7.21, 10.08], [10.69, 10.61, 8.58], [10.03, 8.19, 7.5], [5.3, 5.67, 3.37], [7.86, 10.54, 7.62], [2.27, 10.27, 0.01], [1.14, 3.6, 7.35], [4.1, 8.04, 2.89], [6.95, 1.25, 10.18], [7.75, 1.09, 2.51], [10.1, 4.14, 4.44], [7.66, 9.2, 0.15], [6.86, 8.14, 2.9], [0.98, 8.75, 5.47], [7.54, 4.35, 9.04], [5.22, 0.05, 2.55], [1.96, 3.43, 3.84], [5.35, 10.41, 7.98], [9.87, 2.55, 9.63], [3.73, 9.78, 5.29], [6.88, 7.91, 8.04], [0.59, 0.66, 5.8], [4.51, 6.76, 8.23], [2.8, 4.36, 9.44], [2.86, 9.21, 8.05], [6.22, 0.49, 5.09], [5.23, 3.16, 1.21], [1.65, 6.46, 7.54], [9.49, 5.51, 6.87], [4.92, 6.39, 0.38], [3.8, 4.25, 6.78], [6.33, 8.44, 5.38], [9.34, 2.37, 6.61]], "Sn": [[0.77, 5.01, 3.19], [9.65, 0.45, 6.97], [4.37, 0.87, 4.32], [0.11, 6.9, 6.15]], "Zn": [[8.72, 7.31, 2.97], [6.27, 2.86, 9.07], [3.66, 3.26, 0.15], [3.95, 6.13, 2.08], [6.94, 10.0, 9.3], [3.45, 3.56, 5.03], [6.12, 1.44, 1.45], [8.5, 5.18, 5.19]]}}, "density": {"method": "The volume that VASP's r²SCAN+rVV10 gave after the learned potential's quench.", "known_error": "It was 4% from the measured density (root mean square) in 45 oxide glasses and dense films.", "g_per_cm3": 6.36}, "thermal_conductivity": {"method": "Calculated by the harmonic theory of Allen and Feldman, in r²SCAN+rVV10 without spin, by our plane-wave PAW DFT code. That relaxed the cell's atoms again at its volume, to 0.003 eV/Å, and found its force constants by perturbation theory, at 500 eV and Γ. They were interpolated to 4×4×4 wavevectors, with the long-ranged forces of the Born charges. A mode's diffusivity sums its couplings to the others by the heat flux, and we gave that sum's delta function a Gaussian's standard deviation of 1 meV, which is four spacings of the lower half of the modes. The modes have Bose–Einstein statistics, and the structure is frozen at every temperature. Anharmonicity, the long free paths of sound waves, any electrons' heat and a film's interfaces are left out.", "known_error": "It usually reads low, and it failed its check on films. For about 55 bulk oxide glasses at room temperature, it gave a median 0.8 of the measured value, and 0.65 to 1.1 for eight in ten. About a quarter of those were measured as diffusivities, which we multiplied by our own heat capacities. For 19 oxide and nitride films the median was 0.8 too, but that range was 0.5 to 1.6, and it predicted the changes between one laboratory's films no better than assuming none. In–Zn and In–Ga–Zn oxides read 0.45 to 0.75, and no oxide of Hf or Zr could be checked. Other temperatures are nearly unchecked, and the cold values can be much lower still, as Si₃N₄'s was at 100 K.", "at_300_k_w_per_m_k": 0.809, "along_x_y_and_z_at_300_k_w_per_m_k": [0.858, 0.767, 0.802], "by_temperature_w_per_m_k": {"100 K": 0.462, "150 K": 0.602, "200 K": 0.698, "250 K": 0.764, "300 K": 0.809, "400 K": 0.864, "500 K": 0.893, "600 K": 0.911}}, "dielectric_response": {"method": "Perturbation theory in r²SCAN+rVV10 by our DFT code, on a shifted 2×2×2 mesh, with the ions' part from the harmonic modes at Γ. One soft mode can dominate that part in a cell.", "known_error": "These weren't themselves checked against measurements. In 356 oxide cells both constants were a median 2% above those of a method in VASP, whose static constant erred by about 25% against measured oxides. That one was 1.6 to 1.8 times too high for five of nine films with much La or Zr, and only 0.4 to 0.6 of the four highest measured constants, those of Nb₂O₅, SrTa₂O₆, LaLuO₃ and a bismuth borate.", "electronic_dielectric_constant": 4.27, "static_dielectric_constant": 14.5, "mean_born_charges_e": {"Ga": 2.98, "In": 3.27, "O": -2.09, "Sn": 3.91, "Zn": 2.14}}, "notes_on_the_results": {"remarks": ["2 of the 6 melts showed Bragg peaks at first, and ended amorphous only when cooled again, faster."]}, "run_times": ["r²SCAN+rVV10 relaxation, perturbation theory with a field and Allen–Feldman sums in our DFT code (98 atoms): 617 s on 16 vCPUs (AMD EPYC)."]}